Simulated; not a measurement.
{"material": "amorphous Sb₁₃Te₈₇", "nominal_atomic_percent": {"Sb": 13.0, "Te": 87.0}, "how_its_cells_were_made": "A learned potential (a NEP) cooled 6 melts of about 100 atoms (starting temperature 1200 K) at 0.7 to 2.1 K/ps, under 0.3 GPa, and another, PET-MAD, annealed them. VASP, in r²SCAN+rVV10 without spin, then relaxed each glass's atoms and volume at 0 K. The melts were cooled under a load, which was chosen to bring six trial glasses near their measured densities. So fast a quench leaves more disorder than a real glass has, and the composition may really crystallise or unmix.", "cell": "Number 1 of 6. One cell's values scatter about the glass's.", "atoms_in_the_cell": {"Sb": 14, "Te": 90}, "structure": {"method": "A learned potential's quench, last relaxed in r²SCAN+rVV10 by our DFT code.", "cubic_cell_side_angstrom": 15.527, "positions_angstrom": {"Sb": [[9.89, 13.5, 6.28], [9.8, 13.74, 10.44], [12.08, 2.08, 0.63], [2.78, 10.61, 5.16], [4.11, 6.66, 4.07], [14.52, 13.35, 7.07], [0.36, 7.31, 12.56], [7.89, 5.0, 6.21], [0.23, 11.96, 1.89], [6.33, 12.44, 4.69], [4.95, 4.85, 0.32], [9.49, 2.4, 7.87], [12.95, 4.38, 10.71], [1.05, 5.71, 8.85]], "Te": [[7.41, 3.55, 3.72], [10.14, 4.25, 0.24], [11.04, 6.25, 2.55], [2.48, 10.28, 2.41], [1.86, 5.05, 14.73], [3.13, 13.58, 5.15], [4.26, 6.34, 11.98], [6.77, 5.9, 2.38], [6.68, 11.17, 0.17], [8.5, 7.54, 5.19], [6.26, 14.18, 12.02], [0.57, 3.3, 0.9], [1.06, 12.27, 14.73], [0.12, 6.32, 4.09], [1.64, 0.1, 7.54], [15.53, 15.15, 14.36], [10.5, 9.41, 13.91], [13.73, 4.95, 1.77], [2.49, 15.2, 11.73], [11.71, 8.06, 4.79], [11.87, 14.54, 3.87], [5.24, 1.77, 1.35], [4.95, 5.5, 6.59], [11.3, 5.32, 13.5], [3.04, 0.62, 0.07], [8.46, 15.11, 2.55], [4.43, 2.51, 5.22], [4.63, 7.74, 15.35], [10.54, 0.26, 14.59], [14.37, 8.78, 4.09], [1.69, 2.39, 5.94], [10.92, 9.63, 1.38], [10.6, 12.49, 1.42], [14.13, 14.1, 10.29], [5.31, 10.85, 10.11], [7.65, 0.96, 0.11], [10.54, 1.52, 3.17], [14.78, 7.93, 8.42], [3.31, 1.98, 13.12], [15.49, 0.81, 3.17], [14.12, 3.73, 8.19], [13.65, 8.13, 10.97], [4.75, 1.36, 8.32], [1.43, 11.23, 8.53], [10.82, 7.74, 9.27], [6.79, 4.86, 13.62], [6.92, 2.17, 12.86], [4.25, 13.23, 13.7], [14.03, 9.53, 1.0], [2.16, 7.14, 1.14], [13.22, 0.39, 6.09], [7.52, 8.5, 14.22], [13.49, 6.7, 14.55], [9.78, 2.03, 12.21], [2.38, 7.92, 10.41], [10.9, 3.81, 5.81], [5.99, 13.31, 2.02], [5.44, 9.75, 4.68], [13.29, 10.51, 13.89], [0.41, 4.68, 11.51], [3.94, 4.08, 10.37], [11.46, 0.36, 8.32], [9.04, 11.47, 4.44], [12.41, 11.53, 7.42], [12.1, 12.0, 10.56], [12.64, 5.85, 6.91], [7.97, 9.36, 1.77], [0.63, 1.06, 10.01], [3.59, 10.78, 12.21], [6.63, 14.72, 8.37], [0.65, 12.27, 10.97], [7.65, 15.35, 5.7], [3.85, 12.7, 8.42], [9.96, 4.14, 10.04], [8.0, 7.93, 7.93], [13.8, 3.07, 3.98], [8.52, 12.15, 8.47], [14.39, 2.4, 13.99], [7.08, 8.27, 11.4], [3.04, 4.11, 3.3], [12.88, 1.7, 11.6], [13.98, 14.85, 1.18], [8.53, 12.7, 12.76], [2.2, 14.2, 2.62], [1.89, 7.46, 6.0], [13.5, 11.99, 4.66], [5.07, 7.91, 8.03], [6.44, 3.41, 9.18], [12.1, 13.05, 14.57], [9.64, 9.58, 10.96]]}}, "density": {"method": "The volume that VASP's r²SCAN+rVV10 gave after the learned potential's quench.", "known_error": "It was about 4% under the measured density in 32 chalcogenide glasses and films.", "g_per_cm3": 5.85}, "thermal_conductivity": {"method": "Calculated by the harmonic theory of Allen and Feldman, in r²SCAN+rVV10 without spin, by our plane-wave PAW DFT code. That relaxed the cell's atoms again at its volume, to 0.003 eV/Å, and found its force constants by perturbation theory, at 300 eV and Γ. They were interpolated to 4×4×4 wavevectors. The long-ranged forces of the Born charges are left out in this cell, where the filled and empty levels at that k-point, which may be a defect's, lie within 0.5 eV, and the levels there are smeared by 0.05 eV. A mode's diffusivity sums its couplings to the others by the heat flux, and we gave that sum's delta function a Gaussian's standard deviation of 0.24 meV, which is four spacings of the lower half of the modes. The modes have Bose–Einstein statistics, and the structure is frozen at every temperature. Anharmonicity, the long free paths of sound waves, any electrons' heat and a film's interfaces are left out.", "known_error": "It usually reads low, and it failed its check on changes. For about 35 chalcogenide glasses and films at room temperature, it gave a median of about 0.75 of the measured value, and 0.6 to 1.15 for eight in ten. Most bulk selenides read about 0.7, as did Ge₂Sb₂Te₅, the best-measured film, while one laboratory's films and two Te-rich glasses mostly read high. It followed the changes among bulk Ge–Ga–Se glasses, but among like tellurides it did worse than assuming none. Other temperatures are unchecked, and many such glasses soften or crystallise below 600 K.", "at_300_k_w_per_m_k": 0.148, "along_x_y_and_z_at_300_k_w_per_m_k": [0.157, 0.129, 0.158], "by_temperature_w_per_m_k": {"100 K": 0.14, "150 K": 0.145, "200 K": 0.147, "250 K": 0.148, "300 K": 0.148, "400 K": 0.149, "500 K": 0.149, "600 K": 0.149}}, "notes_on_the_results": {"remarks": ["4 of the 6 melts showed Bragg peaks at first, and ended amorphous only when cooled again, faster."]}, "run_times": ["r²SCAN+rVV10 relaxation, perturbation theory and Allen–Feldman sums in our DFT code (104 atoms): 3,815 s on 16 vCPUs (AMD EPYC)."]}